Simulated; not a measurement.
{"material": "Pnma YAlO₃(110) on P6₃/mmc Ru(0001)", "what": "A dielectric film's permittivity, and the inverse capacitance of its ideal interface, calculated in r²SCAN+rVV10", "check_against_measurements": "The interface capacitance from this method failed its check against measurements, so it is only an ideal, abrupt interface's and shouldn't be taken for a real device's. On six measured capacitors it did worse than guessing, being about 60 m²/F too low for two of amorphous Al₂O₃, for which sapphire stood in, and from 7 too low to 9 too high for the others. The permittivities were far better than guessing, but also missed the bars that were set beforehand: the static one through a few crystals with soft modes, and the electronic one narrowly.", "cell": {"method": "Both lattices are from r²SCAN+rVV10 in VASP, and the electrode is strained to fit the film. This is the pair's smallest fit, whose faces needn't be those that would grow. The learned potential PET-MAD, with D3's dispersion, relaxed 32 placings and chose the endings and how the two lie. r²SCAN+rVV10 in our DFT code then relaxed the stack to 0.01 eV/Å, within any symmetry that it nearly had, and with the electrode's last 3 Å held where that potential left it. The DFT runs have no spin. It wasn't searched for unstable modes, and nothing tests whether the two would react.", "film": {"bulk_lattice_lengths_A": [5.308, 7.359, 5.168], "atoms": 110, "thickness_between_outer_atoms_A": 23.4, "plane_at_the_interface_before_relaxing": "3 O and 1 Y"}, "electrode": {"bulk_lattice_lengths_A": [2.699, 2.699, 4.267], "atoms": 48, "thickness_between_outer_atoms_A": 10.9, "plane_at_the_interface_before_relaxing": "8 Ru", "strain_in_the_plane": "−3.0% and −4.3%"}, "shortest_distance_across": "2.12 Å, from the electrode's Ru to the film's O"}, "definitions": "The permittivity is along the film's normal. For a film of thickness t, 1/C per area is t/(ε ε₀) plus this one interface's inverse capacitance, and a capacitor's other interface adds its own. t counts from where the film would begin if all its atoms had the density of its middle, and each Å by which that plane is moved into the film adds 11.29/ε m²/F. A negative value only means that the film acts thinner than t. The added oxide thickness is the same quantity in Å of SiO₂. The electrode's imperfect screening is included. A small part of that, the Fermi level's rise within its bands, was worked out from its levels outside the program. Here t counts from 1.83 Å above the electrode's highest atom. Our DFT code's own output counts t from the input's dielectric_boundary, midway between the two sides, and lacks that small part, so it prints another value.", "with_relaxed_ions": {"method": "r²SCAN+rVV10, on 5×3 k-points with 0.15 eV of Gaussian smearing. A charged sheet over the film draws in 3×10¹² electrons per cm², and the values come from a straight line through the potential's change in the film. The ions relax in its field, at 0 K, with the film free along its normal and in shear but clamped in its plane. Constant forces cancel those that the first relaxation left.", "program": "Our DFT code (PAW, 500 eV)", "known_error": "The permittivity was a median of 4% from measurements at room temperature, on 39 crystals, but four of the five measured above 30 came out 18 to 110% too high. The inverse capacitance failed its check, and in trials on about 40 stacks a thicker film, a tighter relaxation or an electrode's finer k-mesh moved it by up to 0.8 m²/F, but for one that then fell into another structure.", "warnings": ["Some of these results are doubtful; see the notes after them."], "errors_from_the_lines_bend_and_any_leak_alone": {"permittivity": 0.4, "inverse_capacitance_m2_per_F": 0.2}, "static_permittivity": 16.1, "inverse_interface_capacitance_m2_per_F": -1.1, "added_oxide_thickness_A": -0.4, "notes_on_the_results": {"warnings": ["The gate stack's results may be inaccurate because the permittivity varies by 2.4% near the middle of the film. Use a thicker film of one material."]}}, "with_frozen_ions": {"method": "r²SCAN+rVV10, on 5×3 k-points with 0.15 eV of Gaussian smearing. A charged sheet over the film draws in 3×10¹² electrons per cm², and the values come from a straight line through the potential's change in the film. The ions are frozen.", "program": "Our DFT code (PAW, 500 eV)", "known_error": "The permittivity was 5% too high on average, against 36 measured crystals. This inverse capacitance wasn't compared with measurements. A k-mesh twice as fine moved it by up to 0.3 m²/F on ten electrodes. VASP repeated it within 0.5 on five of the six stacks that had a value in both codes.", "errors_from_the_lines_bend_and_any_leak_alone": {"permittivity": 0.01, "inverse_capacitance_m2_per_F": 0.1}, "electronic_permittivity": 3.87, "inverse_interface_capacitance_m2_per_F": 0.6, "added_oxide_thickness_A": 0.2}, "bulk_crystal": {"method": "The dielectric response of the film's bulk crystal in r²SCAN+rVV10, along the film's normal, at 0 K and in a fixed cell", "program": "our DFT code", "known_error": "Against measurements, the electronic value was 5% too high on average (41 crystals). The static one was a median of 5% off (43), but up to 60% too high where a mode is soft, and over three times too high in rutile.", "pressure_at_this_lattice_GPa": 0.2, "static_permittivity": 16.0, "electronic_permittivity": 3.86}, "structure": {"about": "As relaxed above. The first 110 atoms are the film's.", "cell_in_the_plane_A": [[5.168, 0.0], [0.0, 9.073]], "symbols": "O O Y O Al Al O Y O O O O Y O Al Al O Y O O O O Y O Al Al O Y O O O O Y O Al Al O Y O O O O Y O Al Al O Y O O O O Y O Al Al O Y O O O O Y O Al Al O Y O O O O Y O Al Al O Y O O O O Y O Al Al O Y O O O O Y O Al Al O Y O O O O Y O Al Al O Y O O Ru Ru Ru Ru Ru Ru Ru Ru Ru Ru Ru Ru Ru Ru Ru Ru Ru Ru Ru Ru Ru Ru Ru Ru Ru Ru Ru Ru Ru Ru Ru Ru Ru Ru Ru Ru Ru Ru Ru Ru Ru Ru Ru Ru Ru Ru Ru Ru", "positions_A": "2.18 0.50 42.34; 4.34 2.30 42.13; 0.08 0.33 42.16; 4.23 7.37 42.12; 0.08 6.50 41.05; 2.82 1.75 41.26; 1.41 5.39 40.81; 0.04 3.48 40.48; 0.64 8.00 40.27; 3.77 0.65 40.16; 1.15 1.55 40.19; 2.99 3.28 40.16; 2.81 7.76 40.26; 4.09 5.73 39.93; 2.55 4.86 39.25; 0.11 0.32 39.11; 1.07 3.98 38.47; 2.56 2.00 38.28; 2.16 6.45 38.32; 4.18 8.18 38.11; 1.57 0.00 38.02; 4.77 1.75 37.98; 5.13 6.16 37.83; 3.66 4.21 37.74; 5.19 3.30 37.01; 2.62 7.84 37.09; 1.55 2.42 36.29; 0.10 0.40 36.15; 0.45 4.85 36.02; 3.67 6.65 35.97; 1.10 7.42 35.97; 3.06 0.18 35.85; 2.67 4.61 35.71; 4.13 2.66 35.56; 2.62 1.74 34.86; 0.03 6.28 34.87; 1.11 0.83 34.16; 2.56 7.92 34.04; 2.19 3.29 33.86; 4.13 5.11 33.79; 1.55 5.89 33.79; 4.78 7.71 33.72; 5.14 3.08 33.56; 3.70 1.09 33.42; 0.04 0.19 32.71; 2.62 4.73 32.71; 1.56 8.35 32.02; 0.10 6.38 31.86; 0.47 1.75 31.73; 3.69 3.55 31.64; 1.10 4.35 31.63; 3.05 6.15 31.54; 2.69 1.52 31.42; 4.15 8.61 31.26; 2.62 7.71 30.56; 0.04 3.17 30.56; 1.10 6.81 29.86; 2.56 4.83 29.70; 2.19 0.19 29.58; 4.14 1.99 29.49; 1.55 2.79 29.48; 4.77 4.60 29.39; 5.14 -0.04 29.25; 3.69 7.07 29.10; 0.03 6.16 28.41; 2.62 1.62 28.41; 1.55 5.25 27.70; 0.10 3.27 27.56; 0.46 7.71 27.40; 3.69 0.45 27.33; 1.11 1.23 27.33; 3.05 3.05 27.26; 2.68 7.50 27.09; 4.13 5.51 26.97; 2.62 4.60 26.26; 0.04 0.07 26.24; 1.12 3.68 25.57; 2.57 1.72 25.41; 2.20 6.16 25.27; 4.14 7.99 25.16; 1.57 8.77 25.16; 4.79 1.50 25.08; 5.15 5.96 24.99; 3.70 3.93 24.83; 0.06 3.05 24.10; 2.62 7.60 24.05; 1.60 2.14 23.39; 0.11 0.21 23.24; 0.48 4.63 23.18; 3.68 6.38 23.06; 1.07 7.25 23.03; 3.06 9.00 22.84; 2.69 4.35 22.86; 4.21 2.39 22.62; 2.70 1.51 21.88; 5.19 6.04 22.04; 1.14 0.65 21.15; 2.50 7.72 20.93; 2.24 3.08 20.99; 4.16 4.78 20.88; 1.53 5.68 21.02; 4.69 7.47 20.84; 5.20 2.78 20.54; 3.80 0.89 20.41; 5.18 8.98 19.92; 2.51 4.58 19.94; 1.22 8.05 19.04; 0.06 6.03 19.12; 1.07 4.04 18.96; 2.99 5.97 18.90; 1.35 5.26 6.00; 2.64 6.02 8.11; 1.35 5.26 10.26; 2.64 6.03 12.43; 1.37 5.24 14.56; 2.70 6.01 16.80; 0.06 2.99 6.00; 1.35 3.76 8.11; 0.06 2.99 10.26; 1.35 3.74 12.46; 0.06 2.99 14.65; 1.33 3.76 16.86; 3.94 5.26 6.00; 0.06 6.02 8.11; 3.93 5.26 10.27; 0.06 6.02 12.44; 3.93 5.25 14.57; 0.08 6.03 16.50; 2.64 2.99 6.00; 3.94 3.76 8.11; 2.64 2.99 10.27; 3.94 3.74 12.45; 2.64 2.99 14.64; 3.93 3.74 16.70; 1.35 0.72 6.00; 2.64 1.49 8.11; 1.35 0.72 10.27; 2.64 1.48 12.47; 1.35 0.72 14.65; 2.64 1.50 16.73; 0.06 7.53 6.00; 1.35 8.29 8.11; 0.06 7.53 10.26; 1.36 8.30 12.46; 0.05 7.56 14.57; 1.35 8.29 16.89; 3.94 0.72 6.00; 0.06 1.49 8.11; 3.94 0.72 10.28; 0.06 1.49 12.47; 3.94 0.73 14.65; 0.05 1.48 16.80; 2.64 7.53 6.00; 3.94 8.29 8.11; 2.64 7.53 10.25; 3.92 8.29 12.45; 2.63 7.53 14.66; 3.95 8.31 16.71"}, "run_times": ["structure search with the learned potential PET-MAD and D3 (158 atoms): 348 s on 16 vCPUs (AMD EPYC).", "r²SCAN+rVV10 relaxation of the stack in our DFT code (158 atoms): 702 s on 32 vCPUs (AMD EPYC).", "r²SCAN+rVV10 gating of the stack with frozen ions in our DFT code (158 atoms): 690 s on 32 vCPUs (AMD EPYC).", "r²SCAN+rVV10 gating of the stack with relaxed ions in our DFT code (158 atoms): 6,358 s on 60 vCPUs (Intel Xeon).", "r²SCAN+rVV10 dielectric response of the bulk crystal in our DFT code (20 atoms): 76 s on 16 vCPUs (AMD EPYC)."]}